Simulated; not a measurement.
{"formula": "La2ZnPtO6", "space_group": "P2_1/c", "property": "vacancy", "of": {"defect": "La vacancy", "charge": 0}, "method": {"name": "r²SCAN supercell, relaxed in a fixed cell", "program": "dft", "known_error": "In 25 pure metals the vacancy's energy was 0.3 eV from the measured one on average and up to 1.1 eV off, and five vacancies other than O's in compounds with a gap were 0.2 to 1.1 eV too low; no alloy or metallic compound was checked, and of magnetic compounds only two oxides, whose O vacancies were 0.3 and 0.9 eV too high."}, "notes": ["It is in a supercell of 80 atoms that repeats every 11.2 Å.", "In the compound the chemical potential of La is at most its element's, and wherever it is lower, the vacancy costs less by as much.", "Only the neutral defect was calculated, though in a crystal with a gap a charged one may cost less.", "The values leave out spin–orbit coupling.", "The remaining notes are on the crystal's structure and ground state.", "The gap of an oxide of Zn, Cd, In or tetravalent Sn in r²SCAN is often half the real one."], "caution": "Some of these results are doubtful; see the notes after them.", "structure": {"cell": {"a": 5.591, "b": 5.7, "c": 9.703, "beta": 125.19}, "sites": [["La", "4e", 0.2607, 0.0494, 0.7495], ["Zn", "2a", 0, 0, 0], ["Pt", "2d", 0.5, 0, 0.5], ["O", "4e", 0.1648, 0.0213, 0.2525], ["O", "4e", 0.2553, 0.7037, 0.0464], ["O", "4e", 0.3462, 0.2106, 0.0475]], "relaxed_in": "r²SCAN", "starting_structure": "a calculated one from the Open Quantum Materials Database"}, "values": {"formation_energy_with_its_atom_put_in_its_element_eV": 11.76, "the_same_with_no_atom_moved_eV": 13.31, "element_as": "double hcp La (space group P6_3/mmc)", "change_of_net_moment_muB": 2.9}, "ground_state": {"method": "r²SCAN", "program": "dft", "energy_above_hull_meV_per_atom": 0, "magnetic_order": "none"}, "notes_on_the_results": {"notes": ["Relaxing moves the nearest atoms: 8 O by 0.20 Å outwards on average.", "The crystal's gap in r²SCAN is 2.10 eV, and the vacancy leaves 3.0 holes in the valence band or near it. Electrons or holes crowd the band of so small a cell, and an estimate of that, 0.03 eV, has been taken off the energy.", "Many real oxides, nitrides and halides trap a hole on one or two anions beside a cation's vacancy, and a functional without exact exchange tends to spread it. So such a vacancy's empty levels may lie much deeper in the gap, and nothing here shows that it is a shallow acceptor.", "A learned potential (PET-OMat) gave DFT its first guess, and found no other low minimum by pushing the atoms around this vacancy. Eight further starting structures for DFT had a new bond between two of the vacancy's anions, or one anion moved into the empty site. Those gave no clearly lower form. Also relaxed: the same site from a starting structure with bonded anions, 1.97 eV higher (its largest move is O's 1.10 Å and its shortest new contact is O–O at 1.45 Å); the same site from a starting structure with bonded anions, 2.08 eV higher (its largest move is O's 1.15 Å and its shortest new contact is O–O at 1.45 Å); the same site from a starting structure with bonded anions, 2.29 eV higher (its largest move is O's 1.13 Å and its shortest new contact is O–O at 1.45 Å); the same site from a starting structure with bonded anions, 2.32 eV higher; the same site from a starting structure with an anion in the empty site, 2.45 eV higher; the same site from a starting structure with an anion in the empty site, 2.49 eV higher."]}, "run_times": {"this_property": ["The learned potential PET-OMat, relaxations of a supercell with a vacancy (79 atoms, 1 defect position): 87 s on 16 vCPUs (AMD EPYC).", "r²SCAN relaxation in a fixed cell, 14 runs (6 k-points): from 30 s (79 atoms, 5 steps) to 2.1 min (79 atoms, spin-polarised, 11 steps) on 16 vCPUs, summing to 17 min.", "r²SCAN single point, 22 runs (79 atoms, spin-polarised): from 26 s (6 k-points) to 84 s (16 k-points) on 16 vCPUs, summing to 16 min.", "r²SCAN single point, 2 runs (20 atoms): 13 s (24 k-points) and 20 s (64 k-points) on 4 vCPUs (AMD EPYC).", "Together these used 9.2 vCPU-hours.", "Its runs, timed or not, include those on the perfect crystal, but not any shared ones behind its element's energy."]}}